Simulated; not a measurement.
{"formula": "Ni2Zr3B2N3", "space_group": "I4/mmm", "property": "relaxed structure and formation energy", "method": {"name": "r²SCAN", "program": "dft", "known_error": "On magnetic metals in our tests, it missed measured formation enthalpies by 0.08 eV per atom and volumes by 2% on average. Its competing phases and elements may have used any of our builds. Put on one zero, their energies agreed within 0.13 meV per atom in nine of ten, but about one magnetic run in fifty ended in another state."}, "notes": ["A learned potential took the relaxation's first steps, and DFT finished it. No distortion of lower symmetry was looked for, except any that an order of spins or orbitals brings, so the crystal may be unstable against one.", "The hull is built from a list of measured and predicted phases of these elements, in the same method. Most of those were relaxed by a learned potential and then loosely by DFT, which in a few left the potential's cell as it was.", "In our tests the cohesive energies of 22 transition metals missed by 0.4 eV per atom on average, and a compound carries its elements' errors in proportion.", "The states at the Fermi level are averaged over about 0.1 eV.", "A label such as Zr1 counts that element's sites, in the structure's order.", "Our list of phases has no other structure of this formula, so none was compared."], "caution": "Some of these results are doubtful; see the notes after them.", "values": {"formation_energy_eV_per_atom": -1.284, "energy_above_hull_meV_per_atom": 51, "cohesive_energy_eV_per_atom": 6.6, "band_gap_eV": 0.0, "states_at_fermi_level_per_eV_per_atom": 0.28, "unenhanced_sommerfeld_coefficient_mJ_per_K2_per_mol_of_atoms": 0.67, "density_g_per_cm3": 7.1, "volume_Å3_per_atom": 10.63, "magnetic_order": "antiferromagnetic", "kind_of_order_is_decided_in_this_method": true, "net_moment_μB_per_formula_unit": 0.0, "dimensions_of_bonding": 3, "is_polar": false, "nearest_neighbours_Å": {"B–N": 1.49, "Ni–B": 2.05, "Zr–N": 2.14}, "neighbours": {"Ni": "4 B at 2.05 Å, 4 Ni at 2.34 Å and 4 Zr at 2.89 Å [NiB₄ tetrahedron]", "Zr1": "6 N (2 at 2.14 and 4 at 2.34 Å) and 12 Zr (4 at 3.32 and 8 at 3.41 Å) [ZrN₆ octahedron]", "Zr2": "5 N (4 at 2.37 and 1 at 2.47 Å), 4 B at 2.61 Å, 4 Ni at 2.89 Å and 8 Zr (4 at 3.32 and 4 at 3.41 Å)", "B": "1 N at 1.49 Å, 4 Ni at 2.05 Å and 4 Zr at 2.61 Å", "N1": "6 Zr (4 at 2.34 and 2 at 2.47 Å)", "N2": "1 B at 1.49 Å and 5 Zr (1 at 2.14 and 4 at 2.37 Å)"}, "lowest_mixture_of_other_formulas": [{"formula": "ZrN", "space_group": "P6_3/mmc", "share_of_atoms": 0.467, "formation_energy_eV_per_atom": -1.953, "structure_is_from": "our own calculations"}, {"formula": "Zr3Ni20B6", "space_group": "Fm-3m", "share_of_atoms": 0.29, "formation_energy_eV_per_atom": -0.426, "structure_is_from": "the Materials Project"}, {"formula": "BN", "space_group": "P6_3/mmc", "share_of_atoms": 0.133, "formation_energy_eV_per_atom": -1.379, "structure_is_from": "the Materials Project"}, {"formula": "ZrB2", "space_group": "P6/mmm", "share_of_atoms": 0.11, "formation_energy_eV_per_atom": -1.063, "structure_is_from": "the Materials Project"}], "energy_above_that_mixture_meV_per_atom": 51}, "structure": {"cell": {"a": 3.315, "c": 19.348}, "sites": [["Ni", "4d", 0, 0.5, 0.25], ["Zr", "2a", 0, 0, 0], ["Zr", "4e", 0, 0, 0.3721], ["B", "4e", 0, 0, 0.1875], ["N", "2b", 0, 0, 0.5], ["N", "4e", 0, 0, 0.1104]], "relaxed_in": "r²SCAN", "before_relaxation": {"source": "a calculated one from the Alexandria database", "space_group": "I4/mmm", "cell": {"a": 3.339, "c": 19.446}, "sites": [["Ni", "4d", 0, 0.5, 0.25], ["Zr", "2a", 0, 0, 0], ["Zr", "4e", 0, 0, 0.3738], ["B", "4e", 0, 0, 0.1875], ["N", "2b", 0, 0, 0.5], ["N", "4e", 0, 0, 0.1112]]}}, "notes_on_the_results": {"notes": ["Through its 6 N, Zr1 shares edges with 12 Zr, and corners with 4 Zr (Zr–N–Zr 180°). Through its 5 N, Zr2 shares edges with 8 Zr, and corners with 5 Zr (Zr–N–Zr 164 to 180°). That count leaves out Ni and B.", "The formation energy is relative to ferromagnetic fcc Ni, ω-Zr (lower in r²SCAN than its usual form), α-rhombohedral B and N₂ molecules.", "The ZrN in the mixture lies 16 meV per atom below a measured form, which is in space group Fm-3m (COD 1538058).", "DFT often gives a metal weak moments that the real one lacks, so this one's may not be real."]}, "run_times": {"relaxation_and_ground_state": ["The learned potential PET-OMat, first guess at the structure, which DFT may not use (10 atoms): 8 s on 4 vCPUs (AMD EPYC).", "r²SCAN single point, 8 runs: from 4 s (10 atoms, 288 k-points, light settings) to 44 s (20 atoms, 144 k-points, spin-polarised, light settings) on 4 vCPUs, summing to 2.5 min.", "r²SCAN single point, 7 runs (spin-polarised): from 6 s (20 atoms, 144 k-points, light settings) to 41 s (40 atoms, 144 k-points, light settings) on 16 vCPUs, summing to 2.6 min.", "r²SCAN relaxation, 2 runs (spin-polarised): 8 s (10 atoms, 400 k-points, 6 steps) and 18 s (20 atoms, 512 k-points, 4 steps) on 16 vCPUs (AMD EPYC).", "r²SCAN single point with band energies (20 atoms, 512 k-points, bands at 126 k-points, spin-polarised): 64 s on 16 vCPUs (Intel Xeon).", "Together these used 76 vCPU-minutes."]}}